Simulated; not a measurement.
{"formula": "Mg14ZnSb", "space_group": "Amm2", "property": "optical response and colour of a metal", "method": {"name": "r²SCAN", "program": "dft", "known_error": "In our tests on 21 metals, its reflectance near 633 nm missed the measured one by 4 percentage points in the median, but by 19 to 28 in copper, TiN and AuAl₂, and in an earlier test by 38 in VN."}, "notes": ["The spectrum is that of independent particles, without local fields or spin–orbit coupling. The free electrons' damping isn't calculated, but taken as 0.1 eV. The transitions between bands are smeared by 0.1 eV, and their lifetimes, which would smooth peaks and dips, are left out.", "A reflectance is a flat surface's at normal incidence, and the colour is that of its mirror reflection in daylight. They and ε are means over polarisations. The film is free-standing and has that mean ε, and the sunlight is AM1.5G. The sphere is far smaller than the wavelength, and a value for a range is a mean over photon energy.", "The lowest plasmon is taken as the first energy at which ε₁ rises through zero with an ε₂ under 2, or under 5 if that zero is sharp. The strongest peak of energy loss can lie far higher. Over 8 eV ε₁ often grazes zero, so the plasmon can be many eV wide, and another zero could have counted. Its energy hasn't been tested against measurement."], "caution": "The crystal's structure or ground state is in some doubt; see the notes after the results.", "structure": {"cell": {"a": 10.167, "b": 6.425, "c": 10.82}, "sites": [["Mg", "2a", 0, 0, 0], ["Mg", "2a", 0, 0, 0.4994], ["Mg", "4c", 0.2477, 0, 0.6716], ["Mg", "4c", 0.2535, 0, 0.17], ["Mg", "4d", 0, 0.2496, 0.2521], ["Mg", "4e", 0.5, 0.25, 0.7478], ["Mg", "8f", 0.2588, 0.2439, 0.9218], ["Zn", "2b", 0.5, 0, 0.0064], ["Sb", "2b", 0.5, 0, 0.5023]], "relaxed_in": "r²SCAN", "starting_structure": "a calculated one from the Alexandria database"}, "values": {"unscreened_plasma_energy_of_free_electrons_eV": 4.59, "least_unscreened_plasma_energy_over_polarisations_eV": 4.27, "polarisation_of_plasmon_and_onset": "along a", "lowest_plasmon_eV": 11.58, "interband_onset_eV": null, "reflectance_percent": {"450 nm": 86, "550 nm": 86, "633 nm": 85, "650 nm": 85}, "permittivity_at_633_nm": {"ε1": -31, "ε2": 17}, "interband_ε2": {"0.5 eV": 184, "0.75 eV": 124, "1 eV": 87, "1.25 eV": 51, "1.5 eV": 31, "2 eV": 15, "3 eV": 4.3, "5 eV": 0.96}, "plasmonic_quality_−ε1/ε2_at_633_nm": 1.9, "colour_CIELAB": {"L*": 94, "a*": 0, "b*": 0, "C*": 0}, "sunlight_absorbed_by_an_opaque_piece_percent": 15, "daylight_through_a_10_nm_film_percent": 19, "width_of_hyperbolic_range_eV": 0.0, "absorption_of_a_small_sphere_in_water_um2_per_um3": {"400 to 700 nm": 6.3, "700 to 1350 nm": 1.5}, "mean_interband_ε2_from_800_to_2500_nm": 89}, "ground_state": {"method": "r²SCAN", "program": "dft", "energy_above_hull_meV_per_atom": 75, "magnetic_order": "none"}, "notes_on_the_results": {"notes": ["The free electrons' plasma energy is 4.59 eV (4.9 along a, 4.3 along b and 4.6 along c). The plasmon is given for light polarised along a, where the crystal conducts best. With the transitions between bands, the lowest plasmon lies at 11.58 eV, where that polarisation's ε₁ rises through zero and ε₂, with the free electrons' part, is 0.13.", "For light polarised along a, the ε₂ of the transitions between bands is already over 1 at 0.3 eV, the lowest energy that is looked at, so no onset is given. A clear window, in which it stays under 1 just above the plasmon, is looked for only where the plasmon lies under 5 eV.", "The absorption of a small sphere of it in water has no strong, clear peak between 0.5 and 5 eV, but rises to 266 μm² per μm³ by 5 eV. The sphere's plasmon needs ε₁ near −3.5 and a small ε₂.", "The remaining notes are on the crystal's structure and ground state.", "Another structure of this formula, one from the Materials Project in space group P-6m2, lies 8 meV per atom below the crystal."]}, "run_times": {"this_property": ["r²SCAN single point with independent-particle optics (16 atoms, 180 k-points, 189 bands, k·p interpolation between the k-points): 1.8 min on 16 vCPUs (Intel Xeon)."]}}